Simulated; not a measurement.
{"formula": "La2B2C3", "space_group": "C2/m", "property": "spin–orbit splittings at the band edges", "method": {"name": "r²SCAN with spin–orbit coupling", "program": "dft", "known_error": "In our tests on 11 semiconductors with no atom heavier than tellurium, r²SCAN's split-off energies were typically 5% under the measured ones (in Carrier and Wei, arXiv:cond-mat/0403409), while its gaps are usually too narrow, and its spin splittings have had only one test against measurement (Sakano et al., arXiv:1205.3005)."}, "notes": ["The bands, and so the gap, were made self-consistent with spin–orbit coupling, with no atom moved.", "The crystal has an inversion, which with time reversal keeps every level twofold, so no band's spins are split."], "caution": "The crystal's structure or ground state is in some doubt; see the notes after the results.", "values": {"r²SCAN_gap_without_the_coupling_eV": 0.08, "r²SCAN_gap_with_the_coupling_eV": 0.08, "valence_top_at": "Γ", "conduction_bottom_at": "Γ", "valence_spin_splitting_meV": 0, "valence_spin_splitting_coefficient_α_eV_Å": 0, "conduction_spin_splitting_meV": 0, "conduction_spin_splitting_coefficient_α_eV_Å": 0}, "structure": {"cell": {"a": 14.184, "b": 3.921, "c": 4.116, "beta": 94.01}, "sites": [["La", "4i", 0.352, 0, 0.7412], ["B", "4i", 0.0791, 0, 0.8067], ["C", "2a", 0, 0, 0], ["C", "4i", 0.1727, 0, 0.7084]], "relaxed_in": "r²SCAN", "starting_structure": "a calculated one from the Alexandria database"}, "ground_state": {"method": "r²SCAN", "program": "dft", "energy_above_hull_meV_per_atom": 59, "magnetic_order": "none"}, "notes_on_the_results": {"notes": ["Without the coupling, neither edge is a threefold level that lies clear of the other bands, so no split-off energy is given.", "The remaining notes are on the crystal's structure and ground state.", "In r²SCAN, a gap as narrow as this crystal's is often half the real one, or less."]}, "run_times": {"this_property": ["r²SCAN+SOC single point with band energies (7 atoms, 270 k-points, with a search for the band edges over many further k-points): 13 s on 16 vCPUs (AMD EPYC)."]}}